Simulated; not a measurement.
{"formula": "Al4C2SeS", "space_group": "I-4", "property": "Bader charges", "method": {"name": "r²SCAN, with Bader's analysis of the density", "program": "our DFT code", "known_error": "In our tests on over 100 crystals, our DFT code's and VASP's mean charges of an element differed by 0.01 e in the median, and by about 0.3 e at most, in perchlorates, where our DFT code's match a calculation with all the electrons."}, "notes": ["A Bader charge is not an oxidation state: in a salt it's usually smaller, and in an alloy it also counts how the atoms share the space.", "Our own script averages the atoms' charges, and gives any maximum of the density on a bond between two like atoms of a non-metal or metalloid to those atoms.", "The remaining notes are on the crystal's structure and ground state.", "The gap in r²SCAN is typically 20 to 30% too narrow, by our tests."], "values": {"mean_charges_e": {"Al": 2.31, "C": -2.96, "Se": -1.63, "S": -1.69}, "mean_basin_volumes_Å3": {"Al": 5.2, "C": 23.7, "Se": 30.4, "S": 27.9}}, "structure": {"cell": {"a": 5.099, "c": 9.741}, "sites": [["Al", "8g", 0.1685, 0.2448, 0.1273], ["C", "2a", 0, 0, 0], ["C", "2c", 0, 0.5, 0.25], ["Se", "2b", 0, 0, 0.5], ["S", "2d", 0, 0.5, 0.75]], "relaxed_in": "r²SCAN", "starting_structure": "a calculated one from the Open Quantum Materials Database"}, "ground_state": {"method": "r²SCAN", "program": "our DFT code", "energy_above_hull_meV_per_atom": 7, "magnetic_order": "none"}, "run_times": {"this_property": ["Our DFT code, r²SCAN single point with Bader charges (8 atoms, 300 k-points): 6 s on 4 vCPUs (AMD EPYC)."]}}